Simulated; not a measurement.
{"property": "migration barrier of a dopant or an impurity", "host": "LaAlO3", "host_structure": "rhombohedral", "guest": "In", "defect": "interstitial In", "charge": 1, "unpaired_electrons": 0, "choice_of_charge": "A rough first look in r²SCAN tried the charges +3 and +1. This one was taken as the lowest of those over part of the gap. It needn't be the stable one at a given Fermi level.", "definition": "The highest point of the lowest path that was found on which the guest can travel without end in at least one direction, counted from the defect's lowest form (a form is a relaxed local minimum), at a fixed charge and spin. As for diffusion in equilibrium, the path needn't pass through that form, though a guest that starts there has to get out of it first. The guest may take a host atom's site while that atom stays beside it (within 3.3 Å for the lowest form, unless the path has a lower one, and about 4.7 Å on the way, or 0.3 Å more in the larger cell). It leaves out the energy to form the defect, and any trapping at others.", "method": "Plane-wave PAW DFT in our DFT code, on the host's r²SCAN lattice, with the supercell fixed and all atoms free. Forms were relaxed from many starts and joined by climbing-image elastic bands, in r²SCAN at 420 eV, in 80 sites with one mean-value k-point. The search then went on from its low forms and hops in 270 sites with the Γ point. In all it took 65 relaxations and 50 bands in r²SCAN. r²SCAN's barrier is from single points on the deciding structures, at 520 eV with one mean-value k-point. HSE06's adds to each of those the change from r²SCAN to HSE06 in the 80-site cell, where both relaxed the forms and the bands. HSE06 had no search of its own. The barrier has no spin polarisation. Single points at 420 eV, with the searches' k-points, then tested the lowest form and the highest saddle against r²SCAN's triplet and, if that lay under 2.5 eV above, against a start with opposite spins. Warnings about magnetism can come from those. A charged cell has a uniform background, and no correction, which would nearly cancel in a barrier. There is no zero-point, thermal, spin–orbit or added dispersion term.", "known_errors": "Against measured barriers of interstitials, r²SCAN missed 13 in covalent semiconductors, mostly silicon, by 0.11 eV on average (at worst 0.75 too low); 5 of H, Li and He in TiO₂, SnO₂ and In₂O₃ by 0.42 eV on average (at worst 1.15 too low); and 10 loosely measured ones, most in nitrides, by 0.43 eV on average (at worst 1.15 too low). HSE06 did about as well. None was of a halogen or in HfO₂, ZrO₂ or Al₂O₃, and a measured barrier can include trapping or be along a harder direction. The search can miss a lower form or path. A second one, with other random starts and twice the effort, moved 3 of 97 barriers by over 0.1 eV. VASP, on the same structures, came within 0.02 eV of 18 r²SCAN barriers of closed-shell defects in hosts with a gap, on average, and 0.11 at worst.", "doubts": ["Some of these results are doubtful; see the notes after them."], "migration_barrier_eV": {"r2SCAN": 1.01, "HSE06": 0.94}, "r2SCAN_barrier_is_for_travel": "within the (0 0 1) plane", "directions": {"about": "These are r²SCAN's as relaxed, and those by extent count from form A. Directions and planes are in the conventional cell, and stand for their equivalents, which together may span more dimensions than one path does. All but the lowest had a lighter search, and so are upper bounds.", "r2SCAN_barriers_by_extent_of_travel_eV": {"within the (0 0 1) plane": 0.99, "in all three dimensions": 1.04}}, "path": {"about": "Structures and energies here are r²SCAN's as relaxed, before the final single points, and energies count from form A. A letter stands for all of a form's copies by symmetry, and a hop may be taken either way. Up to five of the lowest forms are listed, with those on the path. Other atoms than those named may lie well off their sites.", "forms": {"A": {"r2SCAN_energy_eV": 0.0, "is": "In between the sites. Nearest to the guest are 4 O at 2.13 to 2.19 Å and 1 La at 2.55 Å."}, "B": {"r2SCAN_energy_eV": 0.98, "is": "In on a site of Al, with a displaced Al atom 2.8 Å from it. Nearest to the guest are 6 O at 2.04 to 2.11 Å."}}, "hops": [{"hop": 1, "between": ["A", "A"], "largest_moves": "In by 1.0 Å", "r2SCAN_energies_along_it_eV": [0.0, 0.18, 0.37, 0.28, 0.08, 0.0]}, {"hop": 2, "between": ["A", "A"], "largest_moves": "In by 2.8 Å, La by 1.2 Å and La by 1.2 Å", "r2SCAN_energies_along_it_eV": [0.0, 0.01, 0.05, 0.35, 0.61, 0.99, 0.05, 0.06, 0.0], "is_the_highest": true}], "a_sequence_of_hops_that_repeats": [1, 2, 1, 2], "at_the_highest_saddle": "Nearest to the guest are 1 O at 1.96 Å and 2 O at 2.20 to 2.33 Å."}, "r2SCAN_as_relaxed_by_sites_in_the_supercell_eV": {"80": 1.26, "270": 0.99, "80, for the larger cell's form and saddle": 1.3}, "structures": {"about": "The cells are the host's r²SCAN ones. The atoms are those within 4.5 Å of the guest, in Å from it, as r²SCAN relaxed them. The saddle needn't lie beside the lowest form.", "space_group": "R-3c (167)", "conventional_cell_ang": [[5.368, 0.0, 0.0], [-2.684, 4.649, 0.0], [0.0, 0.0, 13.11]], "supercell_ang": [[-8.052, -4.649, 13.11], [-8.052, 4.649, -13.11], [0.0, -9.297, -13.11]], "lowest_form": ["In 0.00 0.00 0.00", "O 0.58 1.26 1.62", "O 1.98 0.47 -0.70", "O 0.42 -1.95 -0.83", "O -1.08 -1.11 1.54", "La -1.81 1.04 -1.47", "Al 1.76 2.16 0.31", "Al 1.75 -1.04 -1.94", "Al -1.02 0.55 2.57", "La 1.97 -1.21 1.63", "Al -1.01 -2.63 0.31", "O 0.21 2.72 -0.83", "O 0.34 -0.05 -2.96", "O -2.26 1.45 1.31", "O -2.41 -1.82 -0.83", "O 0.42 -3.26 1.43", "O 0.24 -0.37 3.66", "O 3.03 -1.96 -0.87", "O 3.19 1.55 1.40", "O -2.42 -0.36 -3.17", "La 1.65 2.10 -2.98", "O -3.91 0.52 -0.76", "La -1.01 3.64 1.35", "La -1.00 -2.52 -2.99", "La -3.68 -0.97 1.37", "O -1.14 2.29 -3.25", "O -2.56 3.12 -0.89", "O 1.56 3.72 1.30", "O 2.91 2.98 -0.88", "O 1.57 -2.47 -3.11", "O -0.92 2.08 3.62", "O 3.08 -0.28 -2.98", "O -2.47 -0.10 3.52", "O -0.96 -4.15 -0.75", "O -2.29 -3.42 1.40", "Al -0.99 3.81 -1.95", "Al -1.00 0.55 -4.24", "Al -3.82 2.17 0.35", "Al -3.82 -1.07 -1.95"], "highest_saddle": ["In 0.00 0.00 0.00", "O 0.26 1.44 -1.31", "O 0.96 1.53 1.24", "O -1.71 0.97 1.26", "Al -0.32 2.52 0.05", "O 2.00 -1.06 1.18", "La -0.86 -1.61 1.81", "Al -0.47 -1.34 -2.15", "O 0.85 -2.28 -1.15", "O -1.89 -1.89 -0.94", "La 2.57 0.53 -1.10", "Al 2.20 0.44 2.32", "La -3.17 0.43 -0.92", "O 0.95 -0.54 -3.14", "Al 2.17 -2.65 0.16", "O -1.87 2.76 -0.88", "O -1.70 -0.19 -3.00", "O 0.75 -0.23 3.44", "O 0.95 3.56 -0.65", "O -3.29 -1.22 1.34", "O 0.85 -3.56 1.29", "La -0.50 2.06 -3.28", "O -0.74 3.61 1.37", "La -0.46 2.00 3.40", "Al -3.17 0.43 2.37", "O 3.66 1.09 1.24", "O 3.53 -1.78 -0.93", "O -1.95 -0.52 3.59", "Al -3.21 -2.72 0.14", "O -1.87 -3.57 1.33", "O 2.13 2.03 -3.10", "O -0.72 -2.71 -3.24", "La -0.49 -4.28 -0.92"]}, "notes_on_the_results": {"doubts": ["r²SCAN's barrier changed by -0.31 eV from the smaller supercell to the larger, so it may not be converged in the cell's size."]}, "warnings_in_any_run_including_those_set_aside": {"cutoff_below_recommended": "The cutoff of 420 eV is below the recommended 500 eV.", "barrier_in_doubt": "The path is highest at an end point, so it has no barrier, to the accuracy of force_tolerance.", "neb_end_point": "The last end point has a residual force of 0.0747 eV/Å, so the barrier from this end point is underestimated.", "lost_moment": "An atom or the cell lost its initial magnetic moment."}, "run_times": ["a first look at one charge, with several r²SCAN relaxations side by side, in our DFT code (81 atoms): 334 s on 16 vCPUs (Intel Xeon).", "a stretch of the search, which is many r²SCAN relaxations and elastic bands, in our DFT code, 2 runs (81 to 271 atoms): 5,206 to 5,860 s each on 16 vCPUs (AMD EPYC).", "r²SCAN single point, in our DFT code, 2 runs (81 atoms): 18 s each on 16 vCPUs (AMD EPYC).", "r²SCAN single point, at the higher cutoff and on the finer mesh, in our DFT code, 4 runs (271 atoms): 85 to 102 s each on 16 vCPUs (AMD EPYC).", "relaxations in r²SCAN and then in HSE06, in our DFT code (81 atoms): 84 s on 16 vCPUs (AMD EPYC).", "elastic bands in r²SCAN and then in HSE06, with their ends' relaxations, in our DFT code, 3 runs (81 atoms): 673 to 901 s each on 16 vCPUs (AMD EPYC).", "HSE06 single point, in our DFT code (81 atoms): 51 s on 16 vCPUs (AMD EPYC).", "r²SCAN single points that test a closed shell against spin-polarised states, in our DFT code (271 atoms): 336 s on 16 vCPUs (AMD EPYC).", "r²SCAN and HSE06 single points that test a closed shell against spin-polarised states, in our DFT code, 2 runs (81 atoms): 236 to 276 s each on 16 vCPUs (AMD EPYC)."]}